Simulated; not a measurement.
{"title": "Selective deposition: Mo(CO)₆ [hexacarbonylmolybdenum] on a layer of the inhibitor benzaldehyde on bare TiN(100)", "layer": {"each_molecule_binds_by": "benzaldehyde → benzaldehyde*", "molecules_in_the_full_cell": 4, "molecules_per_nm2": 2.2, "note": "The layer is taken as given here, whether or not it would form and last at a process's temperature."}, "notation": "A star marks what is bound to the surface, and an inhibitor's group is written as its formula in square brackets.", "series": [{"series": "Selective deposition: Mo(CO)₆ [hexacarbonylmolybdenum] on a layer of benzaldehyde on each surface", "what_changes": "the surface"}, {"series": "Selective deposition: each precursor on a layer of benzaldehyde on bare TiN(100)", "what_changes": "the precursor"}, {"series": "Selective deposition: Mo(CO)₆ [hexacarbonylmolybdenum] on a layer of each inhibitor on bare TiN(100)", "what_changes": "the inhibitor"}], "method": {"slab": "The slab was cut from the bulk crystal, with 4 atomic layers. The lowest 2 are held at the bulk's places. Its pattern was then repeated in a wider cell. Learned potentials proposed the layer's packing. For this record DFT relaxed all but the 80 held atoms of the slab's 216 (Ti₈₀C₂₈H₂₄N₈₀O₄), in a periodic cell of 13.36 by 13.36 Å at 90° (1.78 nm²) that is 27.5 Å high. Those atoms and that height are the full layer's.", "dft": "Plane-wave PAW DFT, with a cutoff of 540 eV (around which the plane waves fade out), a 2×2 mesh of k-points shifted from Γ by 0.5 and 0.5 of a step, Gaussian smearing of 0.2 eV and a dipole correction. Each gas is one molecule in a box, at the same cutoff. Structures were converged on r²SCAN+rVV10's own forces, to 0.05 eV/Å, or at worst 0.1, unless a doubt says otherwise, by our optimiser, in which a learned potential only chooses the next point. Each energy is then a single point with a search for lower electronic states, magnetic ones included. The values in optB88-vdW and rev-vdW-DF2 are such single points on r²SCAN+rVV10's structures, and not those methods' own minima or saddles.", "search": "The structures were proposed by the potential PET-MAD (PET-MAD-S 1.6, learned from r²SCAN without spin), with D3(BJ) added. For binding, the whole precursor was dropped on the layer from up to 24 starts, and the lowest were briefly annealed with the layer. A reaction's own start counts as bound too, unless the potential's way in to it has a hump that would hinder it. A lower start behind such a hump is noted, or listed as a reaction if it binds by over 1.8 eV. Each search's energies count from the lowest, in DFT, of a few forms of the layer alone, among them any lower one that it had itself made. These reactions were searched, unless a note says otherwise: the sort that is fastest on the clean face and up to two others, at the roomiest places that the layer leaves, and the likeliest of a few sorts of attack on the inhibitor. For each, the precursor was lowered into the layer from up to 24 starts, held with its bonds half made, and annealed. The lowest structures were climbed to saddles, or scanned along those bonds. Where the top was low, the precursor was also drawn back out by stages, to look for a higher point on its way in. DFT then converged the best path's top and its products, but didn't follow the path between them. A saddle has a negative curvature in DFT along the reacting bonds, and may have soft unstable motions besides. Where none was reached, the top is a structure that springs held, without the springs' energy, which can lie above or below the true saddle. Where the way in has a top too, the values are for the one whose free energy at 500 K is estimated to be higher, and each rate takes whichever is higher by its own method and temperature. A second learned potential also annealed some of the best structures, and its structure is used where DFT found that clearly lower. A lower pose or path, or another reaction altogether, may exist.", "warnings": "The optimiser's points go through the program's interface for dynamics, which can warn of a trajectory's energy whenever the search jumps to an unrelated structure. A real change of electronic state at a given structure shows against its single point, and is then listed as a doubt.", "states": "All of these are r²SCAN+rVV10's, unless a key names another method. An atom's number is its place in the cell, and a bonded neighbour is any atom within about 1.3 times the sum of the covalent radii, which at a saddle can be a mere contact. Energies count from the surface before the step, with any arriving gas far away. Atoms' moments are Hirshfeld's. The dipole is the whole cell's, and is positive where its positive end is on top. The room above a site is the mean distance to the inhibitors' nearest heavy atom from points 1.5, 3 and 4.5 Å above it, each counted up to 6 Å. Positions are those of the precursor and the atoms that hold it, with the vacuum along +z.", "rates": "Rates are by transition-state theory, from each named method's energies on r²SCAN+rVV10's structures, with a value for each temperature. The spread is the range of the methods' logarithms. rev-vdW-DF2 and optB88-vdW are close kin, so their agreement shows little. Gases are ideal, with their translation, rigid rotation, symmetry number and spin. Estimated vibrations come from a rule of ours, which turns a gas's rigid motions into soft vibrations and is fitted to calculated ones, so their prefactors are only typical ones. On 919 calculated states, most of them outside that fit, it misses the free energy's thermal part by 12% on average (about 13-fold in a rate at 280 °C), and by far more with bulky ligands, so it's shifted to match a like calculated state where there is one. For a bulky precursor that is bonded or reacting on an insulator's layer, that shift instead comes from fits of ours to how tightly its structure is held, made on about 4,000 calculated states. With each face left out in turn, they miss those states' thermal part by 5% on average (about threefold in a rate at 250 °C). They're less sure in the most crowded states, and at a top that is no saddle. On a conductor's layer the same fits are used, and are less sure, since they were made on insulators. They're corrected there by half of their mean miss on the clean face, for that precursor or else for others. Every site is taken to cover 0.2 nm², to match the calculated one, to ignore its neighbours and to trap each molecule that strikes it while it's empty. Desorption follows from that by detailed balance. “At once” marks a constant over kT/h, about 10¹³ s⁻¹, where this theory fails and no spread is given. A reaction's rate is how fast an unreacted site is converted for good, if that were its only reaction. A product can fall back until its by-product leaves, or until a further step uses it up, which is assumed to take a second. Only the time that a site spends unreacted is counted, so a rate can exceed that step's. The rate includes the wait for a molecule, so it can't exceed the collisions, and methods that all reach that limit may still differ on the barrier. Tunnelling, other conformers and a weakly bound molecule's free gliding are left out, so the spread isn't the whole error. These are single steps on an ideal face, and not rates of growth."}, "known_errors": ["This method's transition states missed our check against measurements: r²SCAN+rVV10 put 18 of 19, mostly of small molecules on silicon and metals, lower against the gas than experiments do, and was off by 0.38 eV on average (76% of their mean size, or 3.7 decades in a rate at 250 °C), and rev-vdW-DF2 by 0.30 eV (59%). A second check judged r²SCAN+rVV10's mean errors by pass marks that we fixed beforehand. Its measurements are mostly of small molecules, and its desorptions mostly of weakly bound ones, near 200 K. The 55 free-energy barriers to desorption from metals were 22% off, mostly too high, which passes, but is no better than guessing one value for all (rev-vdW-DF2 was 30% off, mostly too low, and misses). Without Au and Ag r²SCAN+rVV10's error is 32%, which would miss. The 31 on bare oxides and graphite were 18% off, which passes (rev-vdW-DF2 was 29% off, and misses). The 20 prefactors of desorption were 1.5 decades off, mostly too high, which only just passes, but is no better than guessing one value for all. The 16 free-energy barriers to a first reaction on metals were 26% off, mostly too low, which misses (rev-vdW-DF2 was 26% off, mostly too low, and misses). The 14 free-energy barriers to a layer's decomposition on metals were 51% off, mostly too high, which misses, and is no better than guessing one value for all (rev-vdW-DF2 was 50% off, and misses). The worst was four times too high, in a perfect layer that left its fragments no free site, and 3 more layers gave no value. The 10 chances that a precursor reacts at a collision were 4.2 decades off, too high in 8, which misses, and is no better than guessing one value for all (rev-vdW-DF2 was 4.0 decades off, too high in 8, and misses). About half of those references are our estimates from the dose that saturates a face, whereas the calculation is for its best site. The 12 chances that H₂ or CH₄ reacts at a collision with a metal were 1.6 decades off, too high in 12, which passes (rev-vdW-DF2 was 1.0 decades off, too high in 10, and passes). The 43 full layers' densities were 27% off, which misses. On metals the outcome was right for 42 of 43 molecules that react on heating, and 18 of 27 that leave whole, which misses. Another 5 of its slowest cases hadn't ended. No rate was checked for a precursor of Mo, Ru or Hf, on a native oxide, or for any precursor on a layer.", "The layer is one packing in a small periodic cell, on an ideal slab, and a missing molecule repeats in every cell. A real layer has a range of gaps, and boundaries and dirt, and can spread aside to make room. A co-reactant can also change it, as by hydrolysing a silane's remaining ligands. So these numbers don't say whether a real film grows. No barrier in a layer has been checked against a measurement.", "Forty cases on layers were searched again, from another seed and with twice the effort. In r²SCAN+rVV10, 76 bound states moved by 0.06 eV on average (5% of the binding), and three were lower by 0.2 to 0.9 eV. 126 reactions' tops moved by 0.15 eV (13% of their mean distance from the gas's level): 12 were lower by 0.2 to 1.3 eV, and 14 higher by 0.2 to 1.0. So the fastest rate at 250 °C moved over a hundredfold on 17 of 75 faces. Both searches share their potentials and their rules for sites, and can miss the same path.", "Outside the rates, energies are electronic ones, extrapolated to no smearing, with no zero-point, thermal or entropy terms and no spin–orbit coupling. They hold for this slab and coverage, and the slab's size wasn't varied for this case.", "These are calculated steps on ideal slabs, and no forecast of whether or where a film grows, even where the methods agree. A rule that we built on such steps called 22 of 50 published cases of selective deposition rightly (44%), where always saying “no selectivity” gets 25."], "on_the_full_layer": {"the_layer_alone": {"room_above_the_roomiest_site_Å": 2.4, "moments_muB": {"cell": 1.83}, "work_function_eV": 3.71, "dipole_e_Å": -1.19}, "binding": {"doubts": ["Some of these results are doubtful; see the notes after them."], "value": {"quantity": "adsorption energy of the whole precursor, which is negative where it binds", "eV": {"r²SCAN+rVV10": -0.77, "optB88-vdW": -0.86, "rev-vdW-DF2": -0.59}, "agreement": "The slab's 3 methods with dispersion agree on the sign, and span 0.27 eV, or 35% of r²SCAN+rVV10's value."}, "held_by": "bonding of its O to the face's Ti", "shortest_distances_Å": {"its O to the face's Ti": 2.36}, "height_of_its_Mo_above_the_undisturbed_layer's_highest_heavy_atom_Å": 1.7, "bader_charge_of_the_bound_molecule_e": -0.11, "notes": ["optB88-vdW's values are less sure, since the program warned of the bound precursor (density in vacuum).", "rev-vdW-DF2's values are less sure, since the program warned of the bound precursor (density in vacuum)."], "notes_on_the_results": {"doubts": ["The program warned of the electronic state or energy of the bound precursor (density in vacuum)."]}}, "reactions": [{"sort": "scission of its Mo–CO bond", "equation": "Mo(CO)₆ → Mo(CO)₅* + CO*", "outcome": "Its products didn't keep their bonds as DFT relaxed them."}, {"sort": "an attack at a lone pair of the inhibitor's O", "equation": "[C₇H₆O]* + Mo(CO)₆ → [C₇H₆O]Mo(CO)₅* + CO"}], "not_searched": ["The clean face's reaction Mo(CO)₆ → MoC₆O₆*, with new covalent bonds wasn't searched here."], "rates": {"celsius": [150, 250, 350], "gas_pressure_Pa": 10, "log10_collisions_with_a_site_per_second": [4.2, 4.2, 4.1], "the_whole_molecule": {"vibrations": "estimated", "entropy_of_adsorption_J_per_mol_K_at_250_C_and_1_bar": -183, "desorption": {"log10_prefactor_per_second_at_250_C": 17.5, "arrhenius_activation_energy_eV_at_250_C": {"r²SCAN+rVV10": 0.69, "rev-vdW-DF2": 0.51, "optB88-vdW": 0.78}, "log10_rate_constant_per_second": {"r²SCAN+rVV10": [9.3, 10.9, 11.9], "rev-vdW-DF2": [11.3, 12.5, "at once"], "optB88-vdW": [8.2, 10.0, 11.2], "spread": [3.1, 2.5, null]}}, "log10_share_of_sites_taken_if_it_did_not_react": {"r²SCAN+rVV10": [-5.1, -6.7, -7.8], "rev-vdW-DF2": [-7.2, -8.4, -9.2], "optB88-vdW": [-4.0, -5.8, -7.0], "spread": [3.2, 2.6, 2.2]}}, "reactions": [{"equation": "[C₇H₆O]* + Mo(CO)₆ → [C₇H₆O]Mo(CO)₅* + CO, where the inhibitor's group is in square brackets", "note": "Its energy rises all the way to its products, with no transition state.", "vibrations": "estimated", "desorption_of_its_by_product": {"log10_rate_constant_per_second": {"r²SCAN+rVV10": ["at once", "at once", "at once"], "rev-vdW-DF2": ["at once", "at once", "at once"], "optB88-vdW": [12.9, "at once", "at once"]}}, "log10_chance_that_a_colliding_molecule_reacts_before_it_leaves": {"r²SCAN+rVV10": [-9.8, -8.9, -8.2], "rev-vdW-DF2": [-11.3, -10.2, -9.3], "optB88-vdW": [-7.7, -7.2, -6.8], "spread": [3.6, 3.0, 2.5]}, "log10_rate_per_site_per_second": {"r²SCAN+rVV10": [-5.6, -4.7, -4.1], "rev-vdW-DF2": [-7.1, -6.0, -5.2], "optB88-vdW": [-3.5, -3.0, -2.7], "spread": [3.6, 3.0, 2.5]}}]}}, "on_the_layer_with_one_molecule_missing": {"the_layer_alone": {"room_above_the_roomiest_site_Å": 5.0, "moments_muB": {"cell": 0.91}, "work_function_eV": 3.68, "dipole_e_Å": -1.15}, "binding": {"doubts": ["Some of these results are doubtful; see the notes after them."], "value": {"quantity": "adsorption energy of the whole precursor, which is negative where it binds", "eV": {"r²SCAN+rVV10": -1.41, "optB88-vdW": -1.26, "rev-vdW-DF2": -0.93}, "agreement": "The slab's 3 methods with dispersion agree on the sign, and span 0.48 eV, or 34% of r²SCAN+rVV10's value."}, "held_by": "bonding of its C to the face's Ti and bonding of its O to the face's Ti", "shortest_distances_Å": {"its O to the face's Ti": 2.1, "its C to the face's Ti": 2.17}, "height_of_its_Mo_above_the_undisturbed_layer's_highest_heavy_atom_Å": -0.1, "bader_charge_of_the_bound_molecule_e": -1.15, "notes": ["optB88-vdW's values are less sure, since the program warned of the bound precursor (density in vacuum).", "rev-vdW-DF2's values are less sure, since the program warned of the bound precursor (density in vacuum)."], "notes_on_the_results": {"doubts": ["The search took the layer to a lower form. Relaxed alone in r²SCAN+rVV10, it lies 0.35 eV lower for the bound precursor, and that energy counts from it. No barrier to the layer's change was calculated.", "The program warned of the electronic state or energy of the bound precursor (density in vacuum)."]}}, "reactions": [{"sort": "scission of its Mo–CO bond", "equation": "Mo(CO)₆ → Mo(CO)₅* + CO*", "outcome": "Its products didn't keep their bonds as DFT relaxed them."}, {"sort": "an attack at a lone pair of the inhibitor's O", "equation": "[C₇H₆O]* + Mo(CO)₆ → [C₇H₆O]Mo(CO)₅* + CO", "outcome": "The learned potential found no barrier to the change of bonds, and DFT didn't test that.", "doubts": ["Some of these results are doubtful; see the notes after them."], "values": [{"quantity": "reaction energy with all the products on the surface, from the layer and the gas apart", "eV": {"r²SCAN+rVV10": -0.42, "optB88-vdW": -0.46, "rev-vdW-DF2": -0.15}, "agreement": "The slab's 3 methods with dispersion agree on the sign, and span 0.31 eV, or 74% of r²SCAN+rVV10's value."}, {"quantity": "reaction energy with its last product in the gas, from the layer and the gas apart", "eV": {"r²SCAN+rVV10": -0.24, "optB88-vdW": -0.21, "rev-vdW-DF2": 0.06}, "agreement": "The slab's 3 methods with dispersion disagree on the sign, and span 0.30 eV, or 125% of r²SCAN+rVV10's value."}], "notes": ["optB88-vdW's values are less sure, since the program warned of the products on the surface and the surface without what leaves (density in vacuum).", "rev-vdW-DF2's values are less sure, since the program warned of the products on the surface and the surface without what leaves (density in vacuum)."], "states": [{"state": "the products on the surface", "energy_eV": -0.42, "lengths_Å": {"Mo203–O175": 2.32, "Mo203–C204": 3.75}, "height_of_its_Mo_above_the_undisturbed_layer's_highest_heavy_atom_Å": 0.3, "bonded_neighbours_Å": {"O175": "C176 1.44, Ti132 1.98, Mo203 2.32", "Mo203": "C214 1.96, C212 2.01, C208 2.02, C210 2.06, C206 2.06, O175 2.32", "C204": "O205 1.14, Ti121 2.18"}, "bader_charges_e": {"O175": -1.18, "Mo203": 1.5, "C204": 0.97}, "moments_muB": {"cell": -0.82, "O175": 0.0, "Mo203": 0.0, "C204": 0.0}, "work_function_eV": 4.25, "dipole_e_Å": -1.73}, {"state": "the surface without what leaves", "energy_eV": -0.24, "lengths_Å": {"Mo203–O175": 2.26}, "height_of_its_Mo_above_the_undisturbed_layer's_highest_heavy_atom_Å": -0.3, "bonded_neighbours_Å": {"O175": "C176 1.38, Ti132 1.95, Mo203 2.26", "Mo203": "C214 1.97, C212 2.01, C208 2.01, C210 2.07, C206 2.07, O175 2.26"}, "bader_charges_e": {"O175": -1.2, "Mo203": 1.52}, "moments_muB": {"cell": -0.83, "O175": 0.0, "Mo203": 0.0}, "work_function_eV": 3.79, "dipole_e_Å": -1.27}], "positions_Å": {"the products on the surface": "Ti121 13.36 13.35 12.35; Ti132 10.67 12.01 12.52; O175 10.13 11.66 14.40; C176 8.86 10.99 14.53; Mo203 11.24 12.21 16.37; C204 14.15 13.47 14.37; O205 14.84 13.64 15.27; C206 9.59 13.00 17.31; O207 8.70 13.38 17.93; C208 11.77 14.04 15.69; O209 12.13 15.12 15.49; C210 10.87 10.55 17.53; O211 10.80 9.73 18.33; C212 12.69 11.07 15.55; O213 13.41 10.28 15.12; C214 12.36 12.72 17.89; O215 13.05 13.03 18.76"}, "notes_on_the_results": {"doubts": ["The search took the layer to a lower form. Relaxed alone in r²SCAN+rVV10, it lies 0.15 eV lower for the products on the surface, and that energy counts from it. No barrier to the layer's change was calculated.", "The program warned of the electronic state or energy of the products on the surface (density in vacuum).", "The program warned of the electronic state or energy of the surface without what leaves (density in vacuum)."]}}], "not_searched": ["The clean face's reaction Mo(CO)₆ → MoC₆O₆*, with new covalent bonds wasn't searched here."], "rates": {"celsius": [150, 250, 350], "gas_pressure_Pa": 10, "log10_collisions_with_a_site_per_second": [4.2, 4.2, 4.1], "the_whole_molecule": {"vibrations": "estimated", "entropy_of_adsorption_J_per_mol_K_at_250_C_and_1_bar": -210, "desorption": {"log10_prefactor_per_second_at_250_C": 18.9, "arrhenius_activation_energy_eV_at_250_C": {"r²SCAN+rVV10": 1.33, "rev-vdW-DF2": 0.85, "optB88-vdW": 1.17}, "log10_rate_constant_per_second": {"r²SCAN+rVV10": [3.1, 6.1, 8.2], "rev-vdW-DF2": [8.8, 10.7, 12.0], "optB88-vdW": [4.9, 7.6, 9.4], "spread": [5.7, 4.6, 3.8]}}, "log10_share_of_sites_taken_if_it_did_not_react": {"r²SCAN+rVV10": [0.0, -2.0, -4.0], "rev-vdW-DF2": [-4.6, -6.6, -7.9], "optB88-vdW": [-0.8, -3.4, -5.3], "spread": [4.6, 4.6, 3.9]}}, "reactions": [{"equation": "[C₇H₆O]* + Mo(CO)₆ → [C₇H₆O]Mo(CO)₅* + CO, where the inhibitor's group is in square brackets", "note": "No barrier was found on the path to its product.", "vibrations": "estimated", "log10_chance_that_a_colliding_molecule_reacts_before_it_leaves": {"r²SCAN+rVV10": [-1.3, -2.0, -2.4], "rev-vdW-DF2": [-4.6, -4.7, -4.7], "optB88-vdW": [-1.1, -1.8, -2.3], "spread": [3.5, 2.9, 2.4]}, "log10_rate_per_site_per_second": {"r²SCAN+rVV10": [1.7, 2.1, 1.7], "rev-vdW-DF2": [-0.4, -0.5, -0.5], "optB88-vdW": [3.0, 2.3, 1.9], "spread": [3.4, 2.8, 2.4]}}]}}, "run_times": ["annealing of the layer with the learned potential PET-MAD and D3(BJ), 2 runs (202 to 216 atoms): 539 to 628 s each on 16 vCPUs (AMD EPYC).", "search for the precursor's poses on the layer with the learned potential PET-MAD and D3(BJ), 2 runs (215 to 229 atoms): 1,062 to 1,191 s each on 16 vCPUs (AMD EPYC).", "search for the precursor's reaction in the layer with the learned potential PET-MAD and D3(BJ), 4 runs (215 to 229 atoms): 3,437 to 4,561 s each on 16 vCPUs (AMD EPYC, Intel Xeon).", "r²SCAN+rVV10 relaxation of a molecule in the DFT code, with the learned potential PET-MAD choosing the steps, 2 runs (2 to 13 atoms): 14 to 85 s each on 8 vCPUs (AMD EPYC).", "r²SCAN+rVV10 single point of a molecule in the DFT code, with a search for lower electronic states, 2 runs (2 to 13 atoms): 18 to 46 s each on 8 vCPUs (AMD EPYC).", "r²SCAN+rVV10 relaxation, with the learned potential PET-MAD choosing the steps, 16 runs (202 to 229 atoms): 755 to 3,527 s each on 32 vCPUs (AMD EPYC, Intel Xeon).", "anneals by molecular dynamics, and relaxations with a learned potential, and not DFT, 3 runs (215 to 229 atoms): 81 to 158 s each on one shared H100.", "r²SCAN+rVV10 single point, with a search for lower electronic states, 12 runs (202 to 229 atoms): 334 to 1,504 s each on 32 vCPUs (AMD EPYC, Intel Xeon).", "r²SCAN+rVV10 search for a saddle in the DFT code, with the learned potential PET-MAD choosing the steps (229 atoms): 4,758 s on 32 vCPUs (AMD EPYC).", "rev-vdW-DF2 single point, with a search for lower electronic states, 11 runs (202 to 229 atoms): 266 to 1,198 s each on 32 vCPUs (AMD EPYC, Intel Xeon).", "optB88-vdW single point, with a search for lower electronic states, 11 runs (202 to 229 atoms): 356 to 1,452 s each on 32 vCPUs (AMD EPYC, Intel Xeon).", "rev-vdW-DF2 single point of a molecule in the DFT code, with a search for lower electronic states, 2 runs (2 to 13 atoms): 12 to 25 s each on 8 vCPUs (AMD EPYC).", "optB88-vdW single point of a molecule in the DFT code, with a search for lower electronic states, 2 runs (2 to 13 atoms): 10 to 25 s each on 8 vCPUs (AMD EPYC).", "rev-vdW-DF2 single point, with a search for lower electronic states (202 atoms): 495 s on 16 vCPUs (Intel Xeon).", "optB88-vdW single point, with a search for lower electronic states (202 atoms): 646 s on 16 vCPUs (Intel Xeon)."]}